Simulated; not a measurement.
{"formula": "AlO(OH)", "space_group": "Pnma", "property": "relaxed structure and ground state", "method": {"name": "vdW-DF-cx", "program": "VASP 6.6.1", "in_general": "The crystal is relaxed with density functional theory in VASP, a plane-wave PAW code, using vdW-DF-cx, a nonlocal van der Waals functional, with spin. DFT starts from a learned potential's guess (PET-MAD or PET-OMat) where that lies near the starting structure, and from the starting structure too where the guess goes far. A few collinear magnetic orders are tried wherever a moment survives, and the relaxation keeps the starting symmetry unless such an order lowers it. All this is at 0 K, for perfectly ordered crystals, without zero-point energy, spin–orbit coupling or a Hubbard U. VASP gives the energies, forces and stresses, and our own optimiser moves the atoms and the cell, with the stress corrected for the finite cutoff."}, "structure": {"cell": {"a": 9.448, "b": 2.854, "c": 4.388}, "sites": [["Al", "4c", 0.1427, 0.25, 0.049], ["O", "4c", 0.3032, 0.25, 0.7976], ["O", "4c", 0.4451, 0.25, 0.3025], ["H", "4c", 0.4074, 0.25, 0.0841]], "relaxed_in": "vdW-DF-cx", "starting_structure": "a measured one from the Crystallography Open Database", "before_relaxation": {"space_group": "Pnma", "cell": {"a": 9.425, "b": 2.845, "c": 4.401}, "sites": [["Al", "4c", 0.1446, 0.25, 0.0448], ["O", "4c", 0.3012, 0.25, 0.7877], ["O", "4c", 0.4465, 0.25, 0.303], ["H", "4c", 0.4124, 0.25, 0.0905]]}}, "values": {"volume_Å3_per_atom": 7.4, "density_g_per_cm3": 3.37, "formation_energy_eV_per_atom": -2.405, "band_gap_eV": 5.89, "least_direct_gap_eV": 5.89, "magnetic_order": "none"}, "measured": ["Measured at an unlisted temperature: a = 9.425 Å, b = 2.845 Å and c = 4.401 Å (Hill, Physics and Chemistry of Minerals, 1979; COD 9005758). The relaxed volume is 0.3% larger. In the measured cell, the relaxed fractional coordinates put every atom within 0.06 Å of its measured place."], "notes_on_the_results": {"notes": ["Relaxed AlO(OH): space group Pnma, 16 atoms in the primitive cell, 7.40 Å³ per atom, 3.37 g/cm³", "Neighbours: Al has 6 O at 1.87 to 1.98 Å [AlO₆ octahedron, angles 78 to 100°]. O1 has 1 H at 1.60 Å on another atom and 3 Al (2 at 1.87 and 1 at 1.88 Å). O2 has 1 H at 1.02 Å and 3 Al (2 at 1.97 and 1 at 1.98 Å). H has 1 O at 1.02 Å, and faces 1 O at 1.60 Å (O–H···O 162°). The shortest Al–Al distance is 2.85 Å.", "Formation energy: −2.405 eV per atom, from fcc Al (space group Fm-3m), O₂ molecules and H₂ molecules.", "Magnetism: no moments survive from a start with parallel spins.", "Band gap (vdW-DF-cx): 5.89 eV, direct, at Γ."]}, "run_times": {"this_calculation": ["VASP, vdW-DF-cx single point, 2 runs (16 atoms): 52 s (40 k-points, spin-polarised, light settings) and 56 s (160 k-points) on 32 vCPUs.", "The learned potential PET-OMat, finite-difference Hessian to precondition DFT's relaxation (16 atoms): 9 s on 4 vCPUs (AMD EPYC).", "VASP, vdW-DF-cx relaxation (16 atoms, 40 k-points, 4 steps): 96 s on 32 vCPUs (AMD EPYC).", "VASP, vdW-DF-cx single point with band energies (16 atoms, 80 k-points, bands at 129 k-points): 81 s on 32 vCPUs (Intel Xeon).", "Together these used 2.5 vCPU-hours."]}}